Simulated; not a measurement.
{"formula": "MoFe3Pt12", "space_group": "P4/mmm", "property": "band gap", "method": {"name": "HSE06, without phonons or spin–orbit coupling", "program": "dft", "known_error": "In our tests HSE06 closed several narrow gaps, of up to 0.3 eV, and an optical one of 0.75 eV. A zero can also be false where the real crystal has a lower symmetry."}, "notes": ["The remaining notes are on the crystal's structure and ground state.", "r²SCAN puts the magnetic metals Cr, Fe and Co too low in energy beside many of their compounds, so one that has been made can seem unstable, most of all where that element is among its competing phases.", "r²SCAN can give a metal moments that are too large, or that the real one lacks, and can choose the wrong order."], "caution": "The crystal's structure or ground state is in some doubt; see the notes after the results.", "structure": {"cell": {"a": 3.896, "c": 15.618}, "sites": [["Mo", "1a", 0, 0, 0], ["Fe", "1b", 0, 0, 0.5], ["Fe", "2g", 0, 0, 0.2562], ["Pt", "1c", 0.5, 0.5, 0], ["Pt", "1d", 0.5, 0.5, 0.5], ["Pt", "2h", 0.5, 0.5, 0.2508], ["Pt", "4i", 0, 0.5, 0.125], ["Pt", "4i", 0, 0.5, 0.3758]], "relaxed_in": "r²SCAN", "starting_structure": "a calculated one from the Alexandria database"}, "values": {"band_gap_eV": 0.0}, "ground_state": {"method": "r²SCAN", "program": "dft", "energy_above_hull_meV_per_atom": 16, "band_gap_eV": 0.0, "band_gap_with_spin_orbit_eV": 0.0, "magnetic_order": "ferrimagnetic", "kind_of_order_is_decided_in_this_method": false}, "notes_on_the_results": {"notes": ["Neither spin has a gap at the Fermi level in HSE06.", "The remaining notes are on the crystal's structure and ground state.", "The magnetic order is undecided, since the lowest states are too close to rank with confidence."]}, "run_times": {"this_property": ["HSE06 single point with band energies (32 atoms, 18 k-points, bands at 12 k-points, spin-polarised): 2.1 min on 32 vCPUs (AMD EPYC).", "HSE06 single point (32 atoms, 18 k-points, spin-polarised): 2.1 min on 16 vCPUs (AMD EPYC).", "Together these used 99 vCPU-minutes."]}}